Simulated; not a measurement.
{"formula": "Ba8PtN2", "space_group": "C2/m", "property": "Bader charges", "method": {"name": "r²SCAN+rVV10, with Bader's analysis of the density", "program": "our DFT code", "known_error": "In our tests on over 100 crystals, our DFT code's and VASP's mean charges of an element differed by 0.01 e in the median, and by about 0.3 e at most, in perchlorates, where our DFT code's match a calculation with all the electrons."}, "notes": ["A Bader charge is not an oxidation state: in a salt it's usually smaller, and in an alloy it also counts how the atoms share the space.", "Our own script averages the atoms' charges, and gives any maximum of the density on a bond between two like atoms of a non-metal or metalloid to those atoms.", "Electrons between the atoms, as in an electride, count as an atom's unless the density has a maximum there.", "The values leave out spin–orbit coupling.", "The remaining notes are on the crystal's structure and ground state.", "r²SCAN+rVV10 can give a metal moments that are too large, or that the real one lacks, and can choose the wrong order."], "caution": "The crystal's structure or ground state is in some doubt; see the notes after the results.", "values": {"mean_charges_e": {"Ba": 0.68, "Pt": -1.7, "N": -1.86}, "mean_basin_volumes_Å3": {"Ba": 56.8, "Pt": 45.4, "N": 25.6}}, "structure": {"cell": {"a": 14.358, "b": 10.543, "c": 7.283, "beta": 89.65}, "sites": [["Ba", "4i", 0.1721, 0, 0.2885], ["Ba", "4i", 0.3608, 0, 0.7278], ["Ba", "8j", 0.1131, 0.1867, 0.7613], ["Pt", "2a", 0, 0, 0], ["N", "4i", 0.199, 0, 0.6275]], "relaxed_in": "r²SCAN+rVV10", "starting_structure": "a calculated one from the Alexandria database"}, "ground_state": {"method": "r²SCAN+rVV10", "program": "our DFT code", "energy_above_hull_meV_per_atom": 60, "magnetic_order": "ferromagnetic", "kind_of_order_is_decided_in_this_method": false}, "notes_on_the_results": {"notes": ["The remaining notes are on the crystal's structure and ground state.", "The magnetic order is undecided, since no order with opposed spins was tried."]}, "run_times": {"this_property": ["Our DFT code, r²SCAN+rVV10 single point with Bader charges (11 atoms, 180 k-points, spin-polarised): 12 min on 16 vCPUs (AMD EPYC)."]}}